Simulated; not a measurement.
{"series": "The hops that limit the travel of guests between the sites in bcc Ta", "what_changes": "the guest", "about": "These values are gathered from the members' own records, and the series may have further members that aren't given here. A pair of members is compared in the methods that have both. The methods disagree on it if two put it in opposite orders, each by more than any stated margin, and it's otherwise too close to tell if one is within that margin. Signs are counted likewise. A percentage is null where the mean size is within the margin. Agreement between methods doesn't show that they're right.", "quantities": [{"quantity": "the migration volume, in Å³", "methods_and_checks": ["Plane-wave PAW DFT, from supercells' stresses, with each method on its own lattice. This kind missed its check against measurements. The main methods missed five measured migration volumes, all small and four of them in metals, by 93% of their mean size on average, and one in its sign. PBEsol came within 15% on average of ten activation volumes of diffusion in Cu, Ag, Au and Al, but those are mostly the vacancy's formation. Five interstitials' anisotropies at rest in bcc metals came within 4% on average, though four were measured only as one range. No compound or saddle's anisotropy was checked. The k-mesh suits the barrier and the migration volume, in which its error mostly cancels, but is coarse for each state's own relaxation volume and dipole. "], "members": [{"member": "an interstitial B", "PBEsol": 0.1, "r²SCAN": 0.0, "RPBE": 0.1}, {"member": "an interstitial C", "PBEsol": 1.0, "r²SCAN": 1.0, "RPBE": 1.2}, {"member": "an interstitial F", "PBEsol": 1.5, "r²SCAN": 1.9, "RPBE": 1.5}, {"member": "an interstitial H", "PBEsol": 0.1, "r²SCAN": 0.1, "RPBE": 0.1}, {"member": "an interstitial He", "PBEsol": 0.4, "r²SCAN": 0.4, "RPBE": 0.3}, {"member": "an interstitial N", "PBEsol": 2.4, "r²SCAN": 2.6, "RPBE": 2.9}, {"member": "an interstitial O", "PBEsol": 2.8, "r²SCAN": 3.1, "RPBE": 3.1}], "agreement": {"margin": 0.7, "all methods": {"on_each_member's_sign": {"agree": 4, "disagree": 0, "too_close_to_tell": 3}, "on_each_pair's_order": {"agree": 14, "disagree": 0, "too_close_to_tell": 7}}, "r²SCAN against PBEsol": {"on_each_member's_sign": {"agree": 4, "disagree": 0, "too_close_to_tell": 3}, "on_each_pair's_order": {"agree": 14, "disagree": 0, "too_close_to_tell": 7}, "mean_difference": 0.114, "mean_absolute_difference_as_percent_of_the_mean_size": 12.0, "mean_absolute_difference_in_changes_between_members_as_percent_of_their_mean_size": 16.7}, "RPBE against PBEsol": {"on_each_member's_sign": {"agree": 4, "disagree": 0, "too_close_to_tell": 3}, "on_each_pair's_order": {"agree": 15, "disagree": 0, "too_close_to_tell": 6}, "mean_difference": 0.129, "mean_absolute_difference_as_percent_of_the_mean_size": 13.3, "mean_absolute_difference_in_changes_between_members_as_percent_of_their_mean_size": 18.8}}}]}